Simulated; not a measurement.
{"formula": "SrCoGe", "space_group": "Pnma", "property": "band gap", "method": {"name": "HSE06, without phonons or spin–orbit coupling", "program": "dft", "known_error": "In our tests HSE06 closed several narrow gaps, of up to 0.3 eV, and an optical one of 0.75 eV. A zero can also be false where the real crystal has a lower symmetry."}, "notes": ["The remaining notes are on the crystal's structure and ground state.", "r²SCAN puts the magnetic metals Cr, Fe and Co too low in energy beside many of their compounds, so one that has been made can seem unstable, most of all where that element is among its competing phases.", "A non-collinear magnetic order, of which none was calculated, may be lower.", "r²SCAN can choose the wrong magnetic order, or give one to a crystal that really has none."], "caution": "The crystal's structure or ground state is in some doubt; see the notes after the results.", "structure": {"cell": {"a": 7.491, "b": 4.146, "c": 9.314}, "sites": [["Sr", "4c", 0.0039, 0.25, 0.1955], ["Co", "4c", 0.098, 0.25, 0.5112], ["Ge", "4c", 0.2886, 0.25, 0.9338]], "relaxed_in": "r²SCAN", "starting_structure": "a guess, made by putting other elements into a structure that a learned potential had relaxed, and scaling its cell"}, "values": {"band_gap_eV": 0.0}, "ground_state": {"method": "r²SCAN", "program": "dft", "energy_above_hull_meV_per_atom": 173, "band_gap_eV": 0.19, "magnetic_order": "antiferromagnetic"}, "notes_on_the_results": {"notes": ["The valence and conduction bands overlap, by at least 0.10 eV.", "HSE06's result is from a start with a U on the d or f orbitals (but none in the result), which ends 18 meV per atom below the usual start, with no atom moved.", "The remaining notes are on the crystal's structure and ground state.", "The crystal's relaxation moved far from the starting structure.", "Another structure of this formula, one built by analogy with a form of MgCoGe, in space group P4/nmm, lies 52 meV per atom below the crystal.", "In its magnetic order, a distortion strains the crystal by up to 0.4% and shifts atoms by up to 0.03 Å, which is averaged out in the structure that is given.", "Calculated moments can open a gap as narrow as this crystal's in one that is really a metal, as r²SCAN's do in TaSe₂, though a real gap may also be wider."]}, "run_times": {"this_property": ["HSE06 single point with band energies, 2 runs (24 atoms, 16 k-points, bands at 7 k-points, spin-polarised): 2.4 to 5.0 min each on 32 vCPUs (Intel Xeon).", "HSE06 single point (24 atoms, 16 k-points, spin-polarised): 1.9 min on 32 vCPUs (Intel Xeon).", "Together these used 5.0 vCPU-hours."]}}